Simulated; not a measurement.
{"title": "Surface group's replacement, on AlN(10-10), with one NH₂ on each top Al and one H on each top N: aniline replaces a surface NH₂ with NHPh, releasing NH₃", "sort": "surface group's replacement", "process": "Steps of this sort occur in a surface's treatment before or during atomic layer deposition. These molecules and this surface are one of many combinations that were calculated for comparison, and need not be a working process.", "equation": "NH₂* + aniline → NHPh* + NH₃", "notation": "A star marks what is bound to the surface.", "surface": "AlN(10-10), with one NH₂ on each top Al and one H on each top N", "molecules": ["aniline", "NH₃, ammonia"], "series": [{"series": "on several surfaces: aniline replaces a surface NH₂ with NHPh, releasing NH₃", "what_changes": "the surface", "here": "AlN(10-10), with one NH₂ on each top Al and one H on each top N"}, {"series": "on AlN(10-10), with one NH₂ on each top Al and one H on each top N: HY replaces a surface NH₂ with Y, releasing NH₃", "what_changes": "the molecule HY", "here": "aniline"}], "method": {"slab": "The slab was cut from the bulk crystal, with 4 bilayers and the same ending on its back. That and the lowest 2 bilayers are held. The best arrangements from annealing with the learned potential PET-MAD-S were at most 0.01 eV lower in DFT. The cell has r²SCAN+rVV10's own lattice constants. For this record DFT relaxed all but the 72 held atoms of the slab's 144 (Al₄₈N₆₀H₃₆), in a periodic cell of 10.56 by 9.95 Å at 118° (0.93 nm²) that is 32.5 Å high. Any DFT that went into making the slab beforehand, as for its lattice constants, was done in our DFT code, another plane-wave PAW code.", "dft": "Plane-wave PAW DFT in VASP 6.6.1, with a cutoff of 500 eV, the Γ point alone, Gaussian smearing of 0.01 eV and a dipole correction. Each gas is one molecule in a box, at the same cutoff. The PAW datasets are VASP's Al, C_GW_new, H_GW and N_GW_new, whose projectors are applied in real space on slabs. Structures were converged on r²SCAN+rVV10's own forces, to 0.03 eV/Å unless a doubt says otherwise, by our optimiser, in which a learned potential only chooses the next point. Each energy is then a single point from a fresh start, with its total moment held at a whole number. Where a closed shell on a slab had orbitals that polarise easily, or a narrow gap, a start with opposed moments was tried too, and a triplet if that won, if the gap was narrow or, in r²SCAN+rVV10, if one atom had filled and empty levels close together. A molecule with a small gap was tried at other total moments. Other methods began from r²SCAN+rVV10's moments, and on a slab kept an open shell's total. The lowest state is given, and that search can miss a lower one. The values in HSE06-D3(BJ), rev-vdW-DF2 and RPBE are such single points on r²SCAN+rVV10's structures, and not those methods' own minima or saddles. RPBE has no dispersion term, so can put a state that dispersion binds, as it does a large adsorbed molecule, far too high. Short launches in RPBE start each run, seed its spins, and print the charges of r²SCAN+rVV10's orbitals, which they then hold still. Their energies and forces, of which VASP can warn, aren't used.", "search": "Paths were searched with the potential PET-MAD (PET-MAD-S 1.6, learned from r²SCAN without spin), with D3(BJ) added. From 2 choices of reacting atoms it relaxed 223 poses with the bonds half made, tried to climb from 33 of them to saddles, and drove the bonds from 20 other starts, and found 24 paths, repeats included. The choices were of these sorts: in place of an NH₂ bonded to one Al, with the molecule's hydrogen going straight to the NH₂; in place of an NH₂ bonded to one Al, with the molecule's proton passed on by an NH₂ bonded to one Al. A second learned potential made 154 further searches for saddles and relaxed 200 poses of the adsorbed gas. The path that is given began as the second potential's proposal. 4 of the lowest paths were then tried in DFT. The record gives one that runs downhill from the gas if there is one, and otherwise the lowest, preferring those without side reactions. Each saddle has a negative curvature in DFT, and was followed down on both sides. A lower path, or another reaction altogether, may exist. Any barrier between the gas and the path's start wasn't searched for in DFT.", "zero_point_terms": "They are harmonic, from the vibrations of 12 atoms at and around the reacting bonds, with all the others held. Each is for r²SCAN+rVV10's own states, and needn't suit a method whose value is between others. None is given for a value whose free molecule isn't wholly among those atoms. DFT's are from central differences of 0.03 Å, which soften the turning of an X–H, so that a free H₂'s or HF's reads up to about 200i cm⁻¹. "}, "known_errors": ["This sort of step hasn't been checked against measurements. Where 17 of our saddles' energies from the gas were set against experiments, mostly for small molecules on silicon and metals, r²SCAN+rVV10 was off by 0.38 eV on average (70% of their mean size), and too low in 16. On the same structures the error was 0.30 eV (55%) in rev-vdW-DF2, 0.28 eV (51%) in RPBE. These checks, and any counts of repeated searches, are from calculations in our DFT code, another code. On our DFT code's structures for 81 cases, VASP's barriers and energies differed from that code's by a mean 0.016 eV in r²SCAN+rVV10 (1.4% of their mean size), by 0.009 eV or less in HSE06-D3(BJ) and RPBE (under 1%), and by 0.031 eV in rev-vdW-DF2 (3%). In the 38 quickest of 64 cases that were repeated whole, r²SCAN+rVV10's values differed by a median 0.013 eV (1%). But three of those searches ended with another path or site, and had values up to fourfold, or 1.5 eV, apart.", "In 97 random steps of this kind, searched with one potential, a second search with twice the tries found a path more than 0.1 eV lower, or one with no barrier, in 16, where barriers averaged 0.9 eV. Three slower ones hadn't ended, and neither search can find a mechanism that wasn't among its routes.", "In our DFT code, a finer k-mesh moved barriers and reaction energies by under 0.01 eV on average (under 1%), and by 0.17 eV at most.", "Energies are electronic ones, extrapolated to no smearing, with no zero-point, thermal or entropy terms and no spin–orbit coupling. They hold for this slab and coverage, and the slab's size wasn't varied for this case."], "doubts": ["Some of these results are doubtful; see the notes after them."], "reacting_bonds": {"site_and_mechanism": "in place of an NH₂ bonded to one Al, with the molecule's hydrogen going straight to the NH₂", "bonds_to_form": ["H152–N103", "Al87–N145"], "bonds_to_break": ["N145–H152"], "bonds_free_to_break_or_stay": ["Al87–N103"]}, "outcome": "One saddle was found on the path.", "values": [{"quantity": "barrier", "definition": "The energy of the saddle less that of the adsorbed complex. The path itself starts 0.12 eV above the latter, and no barrier between those two was calculated.", "eV": {"r²SCAN+rVV10": 1.54, "HSE06-D3(BJ)": 1.57, "rev-vdW-DF2": 1.54, "RPBE": 2.12}, "agreement": "The slab's 3 methods with dispersion span 0.03 eV, or 2% of r²SCAN+rVV10's value.", "zero_point_term_to_add_eV": {"r²SCAN+rVV10": 0.04}}, {"quantity": "saddle's energy from the gas", "definition": "The energy of the saddle less that of the reactants apart. It's negative where the saddle lies below the gas's level.", "eV": {"r²SCAN+rVV10": 0.89, "HSE06-D3(BJ)": 0.87, "rev-vdW-DF2": 0.99, "RPBE": 2.29}, "agreement": "The slab's 3 methods with dispersion agree on the sign, and span 0.12 eV, or 13% of r²SCAN+rVV10's value. RPBE, without dispersion, has the same sign as r²SCAN+rVV10."}, {"quantity": "reverse barrier", "definition": "The energy of the saddle less that of the path's end.", "eV": {"r²SCAN+rVV10": 0.05, "HSE06-D3(BJ)": 0.07, "rev-vdW-DF2": 0.03, "RPBE": -0.05}, "agreement": "The slab's 3 methods with dispersion span 0.04 eV. RPBE, without dispersion, has the opposite sign to r²SCAN+rVV10.", "zero_point_term_to_add_eV": {"r²SCAN+rVV10": -0.02}}, {"quantity": "largest rise", "definition": "Each method's own largest rise from one state to a later one, between the reactants and the products, among the states that it calculated. In r²SCAN+rVV10 it's from the adsorbed complex to the saddle.", "eV": {"r²SCAN+rVV10": 1.54, "HSE06-D3(BJ)": 1.57, "rev-vdW-DF2": 1.54, "RPBE": 2.35}, "agreement": "The slab's 3 methods with dispersion span 0.03 eV, or 2% of r²SCAN+rVV10's value.", "zero_point_term_to_add_eV": {"r²SCAN+rVV10": 0.04}}, {"quantity": "adsorption energy", "definition": "The energy of the adsorbed complex less that of the reactants apart. It's negative where the gas binds, before it reacts. Only places near the reacting sites were searched.", "eV": {"r²SCAN+rVV10": -0.65, "HSE06-D3(BJ)": -0.7, "rev-vdW-DF2": -0.56, "RPBE": 0.17}, "agreement": "The slab's 3 methods with dispersion agree on the sign, and span 0.14 eV, or 22% of r²SCAN+rVV10's value. RPBE, without dispersion, has the opposite sign to r²SCAN+rVV10."}, {"quantity": "reaction energy", "definition": "The energy of the products apart less that of the reactants apart. It's negative where the step releases energy. The surface after was relaxed from this path's end, and may not be in its lowest form.", "eV": {"r²SCAN+rVV10": -0.22, "HSE06-D3(BJ)": -0.32, "rev-vdW-DF2": -0.17, "RPBE": 0.38}, "agreement": "The slab's 3 methods with dispersion agree on the sign, and span 0.15 eV, or 68% of r²SCAN+rVV10's value. RPBE, without dispersion, has the opposite sign to r²SCAN+rVV10."}, {"quantity": "reaction energy to the lowest product found", "definition": "The same equation's energy, to the lowest product of a separate search over sites and conformers, which a learned potential proposed and DFT relaxed. No path to that product was calculated. This case's series take this value. Its route or site, before it relaxed: in place of an NH₂ bonded to one Al, with the molecule's hydrogen going straight to the NH₂. In it Al87 is bonded to N145, N93, N83 and N81; N145 is bonded to H153, C146 and Al87.", "eV": {"r²SCAN+rVV10": -0.31, "HSE06-D3(BJ)": -0.39, "rev-vdW-DF2": -0.25, "RPBE": 0.28}, "agreement": "The slab's 3 methods with dispersion agree on the sign, and span 0.14 eV, or 45% of r²SCAN+rVV10's value. RPBE, without dispersion, has the opposite sign to r²SCAN+rVV10."}, {"quantity": "reaction energy before anything leaves", "definition": "The energy of the path's end less that of the reactants apart.", "eV": {"r²SCAN+rVV10": 0.84, "HSE06-D3(BJ)": 0.81, "rev-vdW-DF2": 0.96, "RPBE": 2.35}, "agreement": "The slab's 3 methods with dispersion agree on the sign, and span 0.15 eV, or 18% of r²SCAN+rVV10's value. RPBE, without dispersion, has the same sign as r²SCAN+rVV10."}, {"quantity": "desorption energy of what leaves", "definition": "The energy of the products apart less that of the path's end. It includes the surface's relaxation afterwards, and no barrier to it was searched for.", "eV": {"r²SCAN+rVV10": -1.06, "HSE06-D3(BJ)": -1.12, "rev-vdW-DF2": -1.12, "RPBE": -1.97}, "agreement": "The slab's 3 methods with dispersion agree on the sign, and span 0.06 eV, or 6% of r²SCAN+rVV10's value. RPBE, without dispersion, has the same sign as r²SCAN+rVV10.", "zero_point_term_to_add_eV": {"r²SCAN+rVV10": -0.13}}], "notes": ["No rate is given, since the barrier or the vibrations that were calculated don't support one.", "HSE06-D3(BJ)'s exact exchange is on VASP's coarser grid (PRECFOCK = Fast). "], "states": {"about": "All of these are r²SCAN+rVV10's, unless a key names another method. An atom's number is its place in the cell, and a bonded neighbour is any atom within about 1.3 times the sum of the covalent radii, which at a saddle can be a mere contact. Energies count from the surface before the step, with any arriving gas far away. An imaginary wavenumber is from DFT's curvature along a direction that the optimiser's model gave, so its size is roughly a lower limit. Stiff vibrations are the harmonic ones above 1300 cm⁻¹, of the atoms around the reacting bonds alone. A slab's gap and edges are those of the whole thin slab at its k-points, surface states and underside included, so they aren't the material's own. Where a molecule has no bound empty level, its LUMO is a state of its box. The dipole is the whole cell's, and is positive where its positive end is on top. Bader's charges are from VASP's smooth valence density, in basins that critic2 found, and in tests lay up to 0.23 e from those of our DFT code (about 6% of Si's, and 10% of H's). Bader's charges are left out where their basins were doubtful, and on a slab with covalent bonds between like atoms, where their signs can mislead. Hirshfeld's are on another scale, and are usually several times smaller. ", "in_order": [{"state": "the surface before the step", "is": "a minimum", "lengths_Å": {"Al87–N103": 1.83}, "stiff_vibrations_per_cm": [1570, 3292, 3453, 3553], "bonded_neighbours_Å": {"Al87": "N103 1.83, N83 1.89, N93 1.90, N81 1.90", "N103": "H105 1.01, H104 1.02, Al87 1.83"}, "bader_charges_e": {"Al87": 2.41, "N103": -1.63}, "hirshfeld_charges_e": {"Al87": 0.43, "N103": -0.35}, "gap_eV": {"r²SCAN+rVV10": 4.14, "HSE06-D3(BJ)": 4.89}, "band_edges_from_the_vacuum_eV": {"r²SCAN+rVV10": {"highest_filled": -5.28, "lowest_empty": -1.14}, "HSE06-D3(BJ)": {"highest_filled": -5.95, "lowest_empty": -1.06}}, "dipole_e_Å": 0.0}, {"state": "the arriving gas", "is": "a molecule of C₆H₇N", "lengths_Å": {"N145–H152": 1.01}, "stiff_vibrations_per_cm": [1361, 1371, 1644, 3534, 3636], "bonded_neighbours_Å": {"N145": "H153 1.01, H152 1.01, C146 1.39", "H152": "N145 1.01"}, "hirshfeld_charges_e": {"N145": -0.19, "H152": 0.12}, "homo_lumo_gap_eV": {"r²SCAN+rVV10": 4.28, "HSE06-D3(BJ)": 5.05}}, {"state": "the adsorbed complex", "is": "a minimum off the path, the lowest that was found with the gas whole, which may lie at another site", "energy_eV": -0.65, "lengths_Å": {"N145–H152": 1.01, "H153–N112": 2.05, "C146–H111": 2.44}, "bonded_neighbours_Å": {"H111": "N109 1.01", "N112": "H114 1.02, H113 1.02, Al90 1.84", "N145": "H152 1.01, H153 1.02, C146 1.38", "C146": "N145 1.38, C147 1.40, C151 1.41", "H152": "N145 1.01", "H153": "N145 1.02"}, "hirshfeld_charges_e": {"H111": 0.07, "N112": -0.32, "N145": -0.19, "C146": 0.06, "H152": 0.11, "H153": 0.08}, "gap_eV": {"r²SCAN+rVV10": 3.58, "HSE06-D3(BJ)": 4.13}, "dipole_e_Å": -0.27}, {"state": "the path's start", "is": "a minimum", "energy_eV": -0.53, "lengths_Å": {"H152–N103": 1.93, "Al87–N145": 3.84, "N145–H152": 1.03, "Al87–N103": 1.83}}, {"state": "the saddle", "is": "a saddle", "energy_eV": 0.89, "lengths_Å": {"H152–N103": 1.02, "Al87–N145": 2.41, "N145–H152": 2.23, "Al87–N103": 2.02}, "angles_deg": {"N145–H152–N103": 99, "Al87–N103–H152": 107, "H152–N145–Al87": 66, "N103–Al87–N145": 71}, "bonded_neighbours_Å": {"Al87": "N93 1.90, N81 1.90, N83 1.99, N103 2.02, N145 2.41", "N103": "H105 1.02, H152 1.02, H104 1.03, Al87 2.02", "N145": "H153 1.01, C146 1.36, Al87 2.41", "H152": "N103 1.02"}, "hirshfeld_charges_e": {"Al87": 0.47, "N103": -0.17, "N145": -0.25, "H152": 0.11}, "gap_eV": {"r²SCAN+rVV10": 2.95, "HSE06-D3(BJ)": 3.46}, "dipole_e_Å": -0.18}, {"state": "the path's end", "is": "a minimum", "energy_eV": 0.84, "lengths_Å": {"H152–N103": 1.02, "Al87–N145": 2.07, "N145–H152": 2.28, "Al87–N103": 2.12}, "bonded_neighbours_Å": {"Al87": "N81 1.93, N93 1.93, N83 2.04, N145 2.07, N103 2.12", "N103": "H105 1.02, H152 1.02, H104 1.02, Al87 2.12", "N145": "H153 1.01, C146 1.36, Al87 2.07", "H152": "N103 1.02"}, "hirshfeld_charges_e": {"Al87": 0.46, "N103": -0.17, "N145": -0.24, "H152": 0.11}, "gap_eV": {"r²SCAN+rVV10": 3.25, "HSE06-D3(BJ)": 3.81}, "dipole_e_Å": -0.05}, {"state": "the surface after the step", "is": "a minimum", "lengths_Å": {"Al87–N145": 1.85}, "stiff_vibrations_per_cm": [1361, 1482, 3399, 3406], "bonded_neighbours_Å": {"Al87": "N145 1.85, N83 1.88, N81 1.88, N93 1.90", "N145": "H153 1.02, C146 1.38, Al87 1.85"}, "hirshfeld_charges_e": {"Al87": 0.44, "N145": -0.25}, "gap_eV": {"r²SCAN+rVV10": 3.53, "HSE06-D3(BJ)": 4.06}, "band_edges_from_the_vacuum_eV": {"r²SCAN+rVV10": {"highest_filled": -4.99, "lowest_empty": -1.46}, "HSE06-D3(BJ)": {"highest_filled": -5.4, "lowest_empty": -1.34}}, "dipole_e_Å": -0.19}, {"state": "the leaving gas", "is": "a molecule of NH₃", "lengths_Å": {"H152–N103": 1.01}, "stiff_vibrations_per_cm": [1662, 1665, 3450, 3571, 3576], "bonded_neighbours_Å": {"N103": "H104 1.01, H152 1.01, H105 1.01", "H152": "N103 1.01"}, "bader_charges_e": {"N103": -1.22, "H152": 0.4}, "hirshfeld_charges_e": {"N103": -0.3, "H152": 0.1}, "homo_lumo_gap_eV": {"r²SCAN+rVV10": 6.21, "HSE06-D3(BJ)": 6.75}}]}, "structures": {"about": "Positions in Å of the reacting groups and the atoms that hold them, with the vacuum along +z. The slab is periodic in its plane, so two bonded atoms may be printed a cell apart. The minima and saddles are r²SCAN+rVV10's.", "the path's start": "N81 -0.51 7.52 16.60; N83 2.24 9.00 16.60; Al87 0.61 8.74 17.51; N93 -0.28 10.42 17.43; N103 0.82 8.25 19.27; H104 1.74 8.31 19.69; H105 0.35 7.41 19.60; N145 -1.01 10.06 20.73; C146 -0.39 10.85 21.71; C147 -1.04 11.22 22.89; C148 -0.41 12.06 23.80; C149 0.87 12.54 23.56; C150 1.51 12.19 22.38; C151 0.89 11.35 21.46; H152 -0.37 9.40 20.25; H153 -1.88 9.65 21.02; H154 -2.04 10.84 23.09; H155 -0.93 12.33 24.71; H156 1.35 13.20 24.27; H157 2.50 12.57 22.16; H158 1.38 11.12 20.52", "the saddle": "N81 -0.49 7.54 16.68; N83 2.18 9.00 16.67; Al87 0.50 8.80 17.70; N93 -0.28 10.50 17.36; N103 1.39 8.06 19.36; H104 2.42 7.98 19.34; H105 0.92 7.20 19.66; N145 -0.91 9.22 19.61; C146 -0.55 10.00 20.67; C147 -1.35 10.15 21.84; C148 -0.96 10.95 22.89; C149 0.24 11.67 22.85; C150 1.03 11.57 21.72; C151 0.65 10.76 20.65; H152 1.20 8.72 20.11; H153 -1.84 8.86 19.79; H154 -2.29 9.61 21.89; H155 -1.60 11.03 23.76; H156 0.54 12.30 23.69; H157 1.95 12.15 21.64; H158 1.25 10.80 19.74", "the path's end": "N81 -0.49 7.53 16.69; N83 2.18 9.00 16.69; Al87 0.48 8.79 17.79; N93 -0.28 10.51 17.36; N103 1.60 7.99 19.40; H104 2.63 7.92 19.35; H105 1.17 7.14 19.74; N145 -0.70 9.01 19.47; C146 -0.48 9.86 20.51; C147 -1.39 9.98 21.60; C148 -1.14 10.83 22.66; C149 0.01 11.62 22.71; C150 0.90 11.55 21.65; C151 0.66 10.70 20.57; H152 1.45 8.66 20.15; H153 -1.61 8.58 19.60; H154 -2.30 9.39 21.57; H155 -1.87 10.88 23.47; H156 0.20 12.28 23.55; H157 1.79 12.18 21.63; H158 1.34 10.74 19.72"}, "notes_on_the_results": {"doubts": ["The products apart lie below the path's end, so the surface or the molecule has rearranged, and the desorption energy is no plain binding energy.", "Another proposed path, which might be lower, came to nothing in DFT. It reacted in another way first."]}, "run_times": ["search for the step's paths with the learned potential PET-MAD and D3(BJ) (158 atoms): 10,669 s on 16 vCPUs (Intel Xeon).", "first guesses at the step's saddles with the learned potential PET-MAD and D3(BJ) (158 atoms): 809 s on 16 vCPUs (AMD EPYC).", "searches for saddles and their ends with a learned potential, and not DFT, 3 runs (158 atoms): 20 to 484 s each on one shared H100.", "turning groups about their bonds, with no energies: 5 s on 4 vCPUs (AMD EPYC).", "relaxations with a learned potential, and not DFT, 2 runs (154 to 158 atoms): 34 to 45 s each on one shared H100.", "checks of the proposed structures with the learned potential PET-MAD and D3(BJ), 2 runs (158 atoms): 54 to 463 s each on 8 vCPUs (AMD EPYC).", "r²SCAN+rVV10 relaxation in VASP, with the learned potential PET-MAD choosing the steps, 11 runs (144 to 158 atoms): 274 to 2,079 s each on 32 vCPUs (AMD EPYC, Intel Xeon).", "r²SCAN+rVV10 single point in VASP, after a rough start in RPBE, 14 runs (144 to 158 atoms): 203 to 718 s each on 32 vCPUs (AMD EPYC, Intel Xeon).", "r²SCAN+rVV10 relaxation of a molecule in VASP, with the learned potential PET-MAD choosing the steps, 2 runs (4 to 14 atoms): 100 to 911 s each on 8 vCPUs (AMD EPYC, Intel Xeon).", "r²SCAN+rVV10 single point of a molecule in VASP, after a rough start in RPBE, 2 runs (4 to 14 atoms): 94 to 154 s each on 8 vCPUs (AMD EPYC, Intel Xeon).", "r²SCAN+rVV10 search for saddles and their ends in VASP, with the learned potential PET-MAD choosing the steps (158 atoms): 13,247 s on 32 vCPUs (AMD EPYC).", "search for the lowest product with the learned potential PET-MAD and D3(BJ) (158 atoms): 723 s on 16 vCPUs (AMD EPYC).", "rev-vdW-DF2 single point in VASP, after a rough start in RPBE, 6 runs (144 to 158 atoms): 348 to 766 s each on 16 vCPUs (AMD EPYC).", "RPBE single point in VASP, after a rough start in RPBE, 6 runs (144 to 158 atoms): 150 to 543 s each on 16 vCPUs (AMD EPYC).", "HSE06-D3(BJ) single point in VASP, after a rough start in RPBE, 6 runs (144 to 158 atoms): 395 to 587 s each on 32 vCPUs (AMD EPYC, Intel Xeon).", "rev-vdW-DF2 single point of a molecule in VASP, after a rough start in RPBE, 2 runs (4 to 14 atoms): 38 to 337 s each on 8 vCPUs (AMD EPYC, Intel Xeon).", "RPBE single point of a molecule in VASP, after a rough start in RPBE, 2 runs (4 to 14 atoms): 47 to 141 s each on 8 vCPUs (AMD EPYC).", "HSE06-D3(BJ) single point of a molecule in VASP, after a rough start in RPBE, 2 runs (4 to 14 atoms): 29 to 76 s each on 8 vCPUs (AMD EPYC, Intel Xeon).", "r²SCAN+rVV10 force constants by finite differences in VASP, 5 runs (144 to 158 atoms): 2,359 to 6,579 s each on 32 vCPUs (AMD EPYC, Intel Xeon).", "r²SCAN+rVV10 force constants by finite differences in VASP, 2 runs (4 to 14 atoms): 560 to 1,486 s each on 8 vCPUs (AMD EPYC, Intel Xeon)."]}